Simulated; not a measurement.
{"material": "amorphous SiO₂/largely crystalline HfO₂ with an oxide layer of 50% Ba and 50% Rb", "family": "dipole layers between amorphous silica and largely crystalline hafnia", "design": {"dopant": "Ba", "codopant": "Rb", "share": 50}, "added_cations_1e14_per_cm2": {"Ba": 3.63, "Rb": 3.63}, "method": "Learned potentials made this structure. NEP89 quenched the two films, and PET-MAD relaxed them, and then, with every mass set to 25 u, melted the middle of the stack at 5000 K, held it at 3200 K for 4.5 ps, cooled it to 1400 K in 9 ps and then to 100 K, and relaxed it. r²SCAN at 500 eV (PAW, Γ point, dipole correction) then relaxed it for up to 12 steps, towards 0.12 eV/Å. Atoms tagged 0 stayed where the potentials put them, and those tagged 2 moved as one body. The undoped stacks' and crystalline oxides' values were calculated beforehand in the DFT code, with the same PAW files. A threshold shift is the vacuum step of a blank, which is the same stack with a layer of HfO₂, less this stack's.", "check_against_measurements": "This method missed its check: for six elements, differences between mean shifts were 0.32 V off, where 0.25 was allowed and predicting no change gives 0.44. That supports a large change's direction, and not its size. The other quantities are unchecked. No measured shift was compared for Ba. No measured shift was compared for Rb.", "limits": "There is no silicon channel, gate metal or fixed charge, and the layer was put at the interface by hand. The potentials have no explicit long-range electrostatics. PET-MAD's energies favour large dipoles more than r²SCAN's do, so it probably exaggerates differences between layers. The slab's free faces can set its gap. The melt's height is fixed by an assumed volume for each oxide, which the added thickness mostly repeats.", "note": "This is one small glass. Its step scatters from glass to glass by 0.6 to 1.2 V, depending on the layer, so only the mean of many is a prediction. A state's shares are as the DFT code divides it among the atoms, and another division would give other shares.", "zero_of_the_shifts": "The blank only adds HfO₂ to HfO₂, which should shift nothing, yet its vacuum step lies 0.26 ± 0.05 V from that of the stack with no layer, for an unknown cause. So the zero of these shifts is unsure by about that much, and those from the blank were mostly more negative than the measured ones.", "threshold_shift_of_all_cells_V": {"mean": -1.64, "standard_error": 0.106, "cells": 126, "mean_from_the_stack_with_no_layer": -1.378}, "r2SCAN": {"vacuum_step_hafnia_less_silica_eV": 0.377, "slab_gap_eV": 3.46, "highest_filled_state_shares": {"O": 0.95, "Si": 0.0, "Hf": 0.05, "Ba": 0.0, "Rb": 0.0}, "lowest_empty_state_shares": {"O": 0.66, "Si": 0.25, "Hf": 0.01, "Ba": 0.03, "Rb": 0.05}, "threshold_shift_V": -2.021, "largest_force_left_eV_per_angstrom": 0.174, "dopants": {"Ba": {"effective_coordination_number": 5.79, "oxygen_bond_angstrom": 2.7, "share_of_its_oxygens_on_Si": 0.26, "share_of_its_oxygens_on_Hf": 0.87}, "Rb": {"effective_coordination_number": 5.73, "oxygen_bond_angstrom": 2.913, "share_of_its_oxygens_on_Si": 0.3, "share_of_its_oxygens_on_Hf": 0.74}}, "Si_O_Si_bridges": 45, "oxygens_on_one_Si": 6, "O_O_bonds": 0}, "structure_from_the_learned_potentials": {"cell_angstrom": [10.5, 10.5, 29.0], "elements": "O Si Si O O Si Si O O Si O O Si O O O O O Si O O O O O O O O O Si O O Si O O O Si Si O O O Si O O O Si O O Si O O Si Si Si O Si O O O O Si O O Si Si Si O Si Si O O O O O O Hf O Hf Hf O O O O Hf Hf O Hf O O O O O O Hf Hf O O Hf Hf O O Hf O O Hf Hf O O O O Hf Hf O O Hf O O Hf O O O O O Hf O O Hf O Hf O Hf O O O O Hf O O O Hf O O O O Hf Ba O O Rb Rb Ba O O Ba Ba O Rb Rb O", "tags": "01110100000101101000111101010101000000001111011110100011100101011101100111221122212122111222121122112212222111121121112212121211122222121122112111111111111111", "positions_angstrom": [[0.079, 10.281, 7.362], [7.446, 2.83, 11.311], [7.385, 5.648, 10.535], [1.087, 3.6, 9.516], [1.404, 2.57, 7.158], [6.657, 3.391, 8.737], [5.028, 10.358, 6.726], [2.867, 2.865, 5.048], [10.083, 4.404, 7.381], [9.795, 4.608, 5.77], [2.537, 8.238, 8.13], [7.697, 2.63, 9.721], [1.362, 2.436, 5.536], [7.346, 5.854, 16.936], [4.414, 0.544, 10.596], [9.0, 10.304, 5.202], [8.516, 6.844, 10.42], [5.268, 10.115, 8.305], [1.043, 3.939, 7.958], [8.203, 4.44, 5.419], [8.595, 9.094, 8.83], [6.0, 6.261, 11.148], [0.856, 2.28, 11.858], [0.278, 8.544, 9.858], [4.459, 1.349, 6.422], [0.894, 7.273, 12.363], [0.972, 0.906, 5.146], [4.975, 8.387, 10.184], [0.024, 10.211, 5.724], [1.765, 4.783, 11.778], [4.045, 9.175, 6.193], [4.648, 2.168, 10.573], [6.815, 3.069, 7.202], [0.403, 8.743, 5.203], [2.076, 5.134, 7.563], [9.358, 0.05, 8.414], [3.682, 5.298, 7.785], [0.218, 3.483, 5.009], [10.279, 6.094, 5.32], [7.656, 1.917, 5.083], [4.61, 6.797, 10.442], [0.189, 5.486, 15.304], [7.826, 4.42, 11.582], [3.265, 2.869, 10.929], [0.621, 7.326, 5.943], [4.18, 5.691, 9.315], [5.848, 2.606, 11.643], [5.395, 9.936, 9.877], [6.846, 10.397, 10.447], [2.228, 7.192, 5.732], [0.525, 6.446, 16.534], [4.264, 2.882, 5.894], [7.805, 0.562, 5.948], [8.265, 0.832, 7.493], [8.349, 0.275, 10.967], [5.221, 2.764, 9.187], [6.966, 4.969, 9.111], [6.435, 10.212, 5.943], [4.238, 3.925, 7.151], [1.791, 6.376, 11.441], [4.31, 6.599, 7.031], [1.521, 6.44, 9.811], [3.308, 7.849, 6.741], [1.647, 3.328, 11.028], [1.164, 7.657, 8.81], [9.485, 0.729, 9.865], [7.058, 3.302, 5.631], [9.19, 8.335, 10.148], [3.43, 6.792, 11.553], [5.545, 3.432, 5.014], [0.199, 7.421, 7.527], [8.872, 9.288, 11.491], [8.356, 8.355, 18.056], [4.276, 0.286, 20.382], [4.227, 3.75, 22.465], [0.346, 3.753, 23.939], [7.845, 8.842, 19.926], [6.993, 9.345, 16.739], [5.643, 5.505, 21.982], [3.113, 5.5, 22.177], [2.787, 0.249, 23.988], [4.615, 5.355, 18.086], [6.891, 2.0, 23.565], [8.308, 6.143, 18.596], [8.364, 5.501, 22.177], [6.892, 8.999, 23.565], [3.29, 10.32, 18.074], [4.444, 8.12, 17.474], [4.434, 5.734, 15.196], [8.036, 7.249, 23.989], [5.596, 3.753, 23.937], [5.64, 2.003, 21.98], [0.667, 9.312, 19.897], [1.642, 8.998, 23.567], [4.337, 7.151, 20.35], [9.675, 3.696, 20.378], [1.642, 5.499, 23.568], [4.229, 7.251, 22.466], [9.614, 7.647, 20.253], [2.077, 6.515, 17.091], [1.642, 2.0, 23.565], [0.346, 0.253, 23.939], [0.445, 8.014, 16.024], [9.479, 3.75, 22.465], [9.478, 7.252, 22.465], [0.345, 7.255, 23.941], [0.391, 2.004, 21.982], [1.603, 2.978, 19.005], [9.349, 0.038, 20.28], [5.417, 6.476, 16.616], [5.471, 5.381, 19.858], [3.114, 8.999, 22.177], [4.032, 2.246, 17.75], [4.018, 0.772, 16.322], [8.037, 0.249, 23.988], [1.528, 0.606, 20.086], [10.039, 0.376, 16.724], [6.302, 9.675, 18.869], [2.787, 7.247, 23.99], [3.113, 2.002, 22.176], [2.919, 9.67, 15.517], [8.364, 9.001, 22.177], [4.369, 8.991, 19.372], [2.788, 3.75, 23.991], [9.445, 1.728, 18.021], [9.478, 0.251, 22.464], [2.252, 8.278, 19.302], [10.473, 2.068, 19.738], [6.471, 7.96, 15.516], [4.227, 0.251, 22.464], [5.595, 0.255, 23.938], [0.393, 5.505, 21.983], [8.364, 2.002, 22.175], [5.595, 7.254, 23.941], [2.29, 8.624, 17.104], [0.392, 9.004, 21.981], [0.637, 9.704, 17.892], [8.562, 10.029, 15.752], [6.892, 5.499, 23.567], [5.642, 9.004, 21.982], [6.917, 7.096, 19.868], [4.207, 3.685, 20.315], [8.038, 3.749, 23.99], [3.232, 1.835, 19.502], [1.718, 0.677, 13.525], [10.187, 5.923, 17.851], [0.473, 1.43, 15.475], [8.799, 3.562, 15.824], [6.823, 1.968, 19.442], [9.49, 7.505, 14.022], [8.224, 1.557, 11.988], [5.894, 0.386, 16.166], [2.716, 4.024, 16.338], [1.741, 5.565, 19.724], [7.211, 4.636, 19.329], [4.299, 4.256, 13.163], [4.542, 8.299, 13.689], [3.484, 1.983, 14.868]]}, "structure_after_r2SCAN": {"cell_angstrom": [10.5, 10.5, 29.0], "elements": "O Si Si O O Si Si O O Si O O Si O O O O O Si O O O O O O O O O Si O O Si O O O Si Si O O O Si O O O Si O O Si O O Si Si Si O Si O O O O Si O O Si Si Si O Si Si O O O O O O Hf O Hf Hf O O O O Hf Hf O Hf O O O O O O Hf Hf O O Hf Hf O O Hf O O Hf Hf O O O O Hf Hf O O Hf O O Hf O O O O O Hf O O Hf O Hf O Hf O O O O Hf O O O Hf O O O O Hf Ba O O Rb Rb Ba O O Ba Ba O Rb Rb O", "tags": "01110100000101101000111101010101000000001111011110100011100101011101100111221122212122111222121122112212222111121121112212121211122222121122112111111111111111", "positions_angstrom": [[0.079, 10.281, 7.362], [7.454, 2.845, 11.319], [7.388, 5.666, 10.522], [1.099, 3.572, 9.513], [1.404, 2.57, 7.158], [6.661, 3.404, 8.743], [5.028, 10.358, 6.726], [2.867, 2.865, 5.048], [10.083, 4.404, 7.381], [9.795, 4.608, 5.77], [2.537, 8.238, 8.13], [7.69, 2.633, 9.722], [1.362, 2.436, 5.536], [8.382, 6.326, 16.908], [4.428, 0.58, 10.591], [9.0, 10.304, 5.202], [8.511, 6.857, 10.375], [5.268, 10.115, 8.305], [1.043, 3.939, 7.958], [8.203, 4.44, 5.419], [8.614, 9.097, 8.827], [5.993, 6.277, 11.115], [0.959, 2.234, 11.916], [0.29, 8.567, 9.841], [4.459, 1.349, 6.422], [0.8, 7.245, 12.315], [0.972, 0.906, 5.146], [4.954, 8.411, 10.185], [0.024, 10.211, 5.724], [1.757, 4.786, 11.761], [4.045, 9.175, 6.193], [4.663, 2.207, 10.586], [6.815, 3.069, 7.202], [0.403, 8.743, 5.203], [2.076, 5.134, 7.563], [9.358, 0.05, 8.414], [3.682, 5.298, 7.785], [0.218, 3.483, 5.009], [10.279, 6.094, 5.32], [7.656, 1.917, 5.083], [4.583, 6.82, 10.448], [1.179, 5.751, 15.347], [7.83, 4.437, 11.557], [3.3, 2.917, 10.965], [0.621, 7.326, 5.943], [4.168, 5.706, 9.309], [5.854, 2.639, 11.654], [5.396, 9.953, 9.885], [6.851, 10.403, 10.448], [2.228, 7.192, 5.732], [1.46, 6.775, 16.526], [4.264, 2.882, 5.894], [7.805, 0.562, 5.948], [8.265, 0.832, 7.493], [8.363, 0.283, 10.973], [5.221, 2.783, 9.183], [6.978, 4.98, 9.09], [6.435, 10.212, 5.943], [4.238, 3.925, 7.151], [1.76, 6.379, 11.444], [4.31, 6.599, 7.031], [1.512, 6.434, 9.796], [3.308, 7.849, 6.741], [1.658, 3.318, 11.049], [1.163, 7.658, 8.818], [9.483, 0.747, 9.851], [7.058, 3.302, 5.631], [9.204, 8.343, 10.165], [3.403, 6.822, 11.554], [5.545, 3.432, 5.014], [0.199, 7.421, 7.527], [8.877, 9.303, 11.485], [9.298, 8.9, 18.052], [5.138, 0.586, 20.415], [5.132, 4.05, 22.508], [1.25, 4.053, 23.983], [8.774, 9.243, 19.948], [7.642, 9.602, 16.789], [6.548, 5.805, 22.025], [4.018, 5.8, 22.22], [3.692, 0.549, 24.031], [5.586, 5.662, 18.109], [7.796, 2.299, 23.609], [9.282, 6.521, 18.662], [9.269, 5.8, 22.22], [7.797, 9.299, 23.609], [4.214, 10.524, 18.063], [5.56, 8.427, 17.502], [5.433, 5.877, 15.191], [8.941, 7.548, 24.032], [6.501, 4.053, 23.98], [6.545, 2.303, 22.023], [1.639, 9.62, 19.974], [2.547, 9.298, 23.61], [5.254, 7.451, 20.391], [10.567, 3.959, 20.396], [2.546, 5.799, 23.611], [5.133, 7.55, 22.51], [10.486, 7.932, 20.24], [3.026, 6.892, 17.057], [2.546, 2.299, 23.608], [1.251, 0.553, 23.982], [1.267, 8.348, 16.054], [10.384, 4.05, 22.508], [10.383, 7.552, 22.509], [1.25, 7.554, 23.985], [1.296, 2.304, 22.025], [2.504, 3.292, 19.036], [10.279, 0.331, 20.339], [6.392, 6.715, 16.591], [6.426, 5.754, 19.893], [4.019, 9.299, 22.22], [4.94, 2.495, 17.873], [4.834, 1.088, 16.376], [8.942, 0.549, 24.031], [2.446, 0.922, 20.132], [10.688, 0.345, 16.838], [7.195, 10.048, 18.953], [3.691, 7.547, 24.033], [4.018, 2.302, 22.219], [3.8, 9.954, 15.519], [9.268, 9.301, 22.22], [5.295, 9.294, 19.421], [3.692, 4.049, 24.034], [10.296, 1.864, 18.074], [10.382, 0.551, 22.507], [3.193, 8.564, 19.354], [11.363, 2.341, 19.742], [7.231, 8.247, 15.418], [5.132, 0.551, 22.508], [6.5, 0.554, 23.981], [1.298, 5.804, 22.026], [9.269, 2.301, 22.219], [6.5, 7.553, 23.984], [3.165, 8.968, 17.138], [1.297, 9.303, 22.024], [1.551, 9.956, 17.982], [9.224, 10.133, 15.703], [7.797, 5.799, 23.61], [6.547, 9.303, 22.026], [7.82, 7.474, 19.816], [5.11, 4.024, 20.356], [8.942, 4.049, 24.033], [4.142, 2.221, 19.649], [2.416, 0.958, 13.629], [11.154, 6.284, 17.879], [1.105, 1.365, 15.554], [9.87, 3.746, 15.922], [7.73, 2.342, 19.467], [9.8, 7.77, 14.411], [8.225, 1.568, 11.982], [6.707, 0.707, 16.17], [3.687, 4.362, 16.577], [2.623, 5.885, 19.803], [8.172, 5.016, 19.307], [4.413, 4.5, 13.194], [5.119, 8.29, 13.701], [4.14, 2.323, 15.01]]}, "run_times": ["melt and quench of 2 cells with the learned potential PET-MAD, 64 runs (158 atoms): 2,030 to 7,822 s each on 4 vCPUs (AMD EPYC, Intel Xeon).", "r²SCAN relaxation, 126 runs (158 atoms): 132 to 1,208 s each on 16 vCPUs (AMD EPYC, Intel Xeon).", "HSE06 single point, 4 runs (158 atoms): 403 to 913 s each on 16 vCPUs (AMD EPYC, Intel Xeon)."]}